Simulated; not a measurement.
{"formula": "Y4MgZn3", "space_group": "Pmmm", "property": "surface energy and work function", "of": {"face": "(0 1 1)", "terminations": ["Mg (out of YMg), with YZn at 1.19 Å beneath it as cut", "Y (out of YMg), with YZn at 1.19 Å beneath it as cut"]}, "method": {"name": "r²SCAN on a slab", "program": "dft", "known_error": "In our r²SCAN tests, work functions were 0.2 eV too low on average and up to 0.7 (37 faces of 16 crystals), and five elements' mean surface energies within 21% of measurement; compounds' are untested."}, "notes": ["The surface stress is rough: in our test on one face of a metal, it went from 0.8 to 1.9 N/m with the mesh and the thickness.", "The cut shares one plane's atoms unevenly between the two sides, and a face that ends in a whole plane can have very different values.", "The cut breaks 19.3 Y–Zn (3.14 to 3.20 Å), 9.6 Y–Mg (3.14 to 3.24 Å) and 4.8 Y–Y (3.53 Å) bonds per nm², for the two new faces together.", "The slab's two sides differ, so its energy and stress are their means, and any pair of numbers is in the order of the terminations.", "The slab is bare and stoichiometric. A learned potential (PET-OMat) chose its cut and starting positions, from which r²SCAN relaxed it, with its middle held. A reconstruction may have been missed, and no other thickness was tried."], "structure": {"cell": {"a": 3.631, "b": 5.124, "c": 10.224}, "sites": [["Y", "1a", 0, 0, 0], ["Y", "1c", 0, 0, 0.5], ["Y", "2r", 0, 0.5, 0.2627], ["Mg", "1f", 0.5, 0.5, 0], ["Zn", "1h", 0.5, 0.5, 0.5], ["Zn", "2s", 0.5, 0, 0.2418]], "relaxed_in": "r²SCAN", "starting_structure": "a calculated one from the Alexandria database", "slab": {"atoms": 24, "thickness_A": 13.7, "surface_cell": {"a": 3.63, "b": 11.44, "gamma": 90.0}}}, "values": {"mean_surface_energy_J_per_m2": 1.22, "work_function_eV": [3.47, 3.05], "mean_tensile_surface_stress_averaged_over_directions_N_per_m": 0.7, "outer_atoms_move_out_from_slab_middle_A": [{"Mg": 0.24}, {"Y": -0.31}]}, "ground_state": {"method": "r²SCAN", "program": "dft", "energy_above_hull_meV_per_atom": 16, "magnetic_order": "none"}, "notes_on_the_results": {"notes": ["Another cut of this face gives 1.23 J/m², as the mean of its two sides."]}, "run_times": {"this_property": ["The learned potential PET-OMat, first guess at the structure, which DFT may not use (8 atoms): 7 s on 4 vCPUs (AMD EPYC).", "The learned potential PET-OMat, screening and relaxations of candidate slabs, 3 runs (at most 112 atoms): from 34 s (1 face) to 2.8 min (12 faces) on 16 vCPUs (AMD EPYC), summing to 4.5 min.", "r²SCAN relaxation in a fixed cell, 5 runs (cell with vacuum): from 36 s (16 atoms, 80 k-points, 4 steps) to 82 s (24 atoms, 40 k-points, 4 steps) on 16 vCPUs (Intel Xeon), summing to 5.4 min.", "r²SCAN single point, 8 runs: from 15 s (8 atoms, 1,170 k-points) to 74 s (24 atoms, 90 k-points, cell with vacuum) on 16 vCPUs (Intel Xeon), summing to 5.3 min.", "Together these used 4.1 vCPU-hours.", "These runs were for 5 cuts of its faces together."]}}